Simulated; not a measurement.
{"formula": "Sr5Bi2O2", "space_group": "P4/mmm", "property": "electric field gradients and quadrupole couplings", "method": {"name": "r²SCAN+rVV10", "program": "dft", "known_error": "In our tests on 74 crystals, 83 quadrupole couplings of various elements lay typically 10% from the measured ones, and within 25% four times in five, though small ones can be far off."}, "notes": ["The gradients are for atoms at rest. Vzz is the tensor's principal value of largest size. A coupling is the size of eQVzz/h, for the isotope's tabulated quadrupole moment Q (Stone, IAEA, INDC(NDS)-0833, 2021, and for Bi arXiv:2503.19488). A site's number counts its element's sites in the structure's order. The gradients are calculated with harder PAW data than usual, which can change the gradients at elements other than Bi by about a tenth.", "Spin–orbit coupling is left out, which can move the gradients at and beside Bi. In our tests it moved some heavy elements' by next to nothing, and Bi's in Bi₂Se₃ by over half.", "The remaining notes are on the crystal's structure and ground state.", "The ground state's two gaps alone don't show whether spin–orbit coupling has inverted the bands.", "Without spin–orbit coupling, the gap in r²SCAN+rVV10 of a compound of Pb, Bi or Po can be far wider than the real one, as it is in PbTe and Bi₂Te₃.", "With spin–orbit coupling a gap in r²SCAN+rVV10 is usually too narrow, unless the bands are inverted, so it needn't be nearer the real one than the gap without."], "values": {"sites": {"Sr1": {"Vzz_1e21_V_per_m2": -18.4, "asymmetry": 0.0, "isotope": "87Sr", "quadrupole_coupling_size_MHz": 136, "highest_NQR_line_MHz": 22.7}, "Sr2": {"Vzz_1e21_V_per_m2": -9.72, "asymmetry": 0.24, "isotope": "87Sr", "quadrupole_coupling_size_MHz": 71.7, "highest_NQR_line_MHz": 11.9}, "Bi1": {"Vzz_1e21_V_per_m2": 12.9, "asymmetry": 0.0, "Vzz_axis": "along c", "isotope": "209Bi", "quadrupole_coupling_size_MHz": 131, "highest_NQR_line_MHz": 21.9}, "Bi2": {"Vzz_1e21_V_per_m2": 12.2, "asymmetry": 0.0, "Vzz_axis": "along c", "isotope": "209Bi", "quadrupole_coupling_size_MHz": 125, "highest_NQR_line_MHz": 20.8}, "O": {"Vzz_1e21_V_per_m2": -1.6, "asymmetry": 0.0, "isotope": "17O", "quadrupole_coupling_size_MHz": 0.99, "highest_NQR_line_MHz": 0.297}}}, "structure": {"cell": {"a": 5.063, "c": 10.015}, "sites": [["Sr", "1a", 0, 0, 0], ["Sr", "4i", 0, 0.5, 0.2794], ["Bi", "1c", 0.5, 0.5, 0], ["Bi", "1d", 0.5, 0.5, 0.5], ["O", "2g", 0, 0, 0.2404]], "relaxed_in": "r²SCAN+rVV10", "starting_structure": "a calculated one from the Alexandria database"}, "ground_state": {"method": "r²SCAN+rVV10", "program": "dft", "energy_above_hull_meV_per_atom": 61, "magnetic_order": "none"}, "notes_on_the_results": {"notes": ["By Löwdin's projections, Bi1's p orbital along the axis of Vzz holds 1.28 electrons, and the two across it 1.32 each on average; Bi2's p orbital along the axis of Vzz holds 1.28 electrons, and the two across it 1.35 each on average. These counts move charge from anions to cations, so they compare only between sites with like neighbours, and to about 0.03 electron. In our tests an imbalance of under 0.2 electron followed the gradient poorly."]}, "run_times": {"this_property": ["r²SCAN+rVV10 single point with electric field gradients (9 atoms, 144 k-points, 800 eV cutoff): 22 s on 4 vCPUs (AMD EPYC).", "r²SCAN+rVV10 single point (9 atoms, 144 k-points): 17 s on 4 vCPUs (AMD EPYC).", "Together these used 2.6 vCPU-minutes."]}}